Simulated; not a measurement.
{"formula": "Ba7SrAu3", "space_group": "Cm", "property": "magnetic moments under pressure", "method": {"name": "r²SCAN+rVV10, from cells of slightly less and more volume with the shape and atoms relaxed, at 0 K", "program": "dft", "known_error": "In our tests of r²SCAN on three strongly magnetic metals, the net moment's fall with pressure was within 12% of the measured one in two of them, but three times too small in YFe₂, and in 29 crystals whose d ln m/d ln V was 1 or more, another meta-GGA found no magnetic order in half, and typically differed by a factor of two in the rest."}, "notes": ["Its molecules, chains or layers are only weakly bound to one another, so the modulus, and any slope per GPa, is rough.", "The values leave out spin–orbit coupling."], "caution": "The crystal's structure or ground state is in some doubt; see the notes after the results.", "values": {"log_moment_slope_with_log_volume": -1.48, "hydrostatic_bulk_modulus_GPa": 12.5}, "structure": {"cell": {"a": 15.038, "b": 9.28, "c": 10.989, "beta": 133.14}, "sites": [["Ba", "2a", 0, 0, 0], ["Ba", "2a", 0.0963, 0, 0.6775], ["Ba", "2a", 0.5013, 0, 0.0038], ["Ba", "4b", 0.2588, 0.2548, 0.5105], ["Ba", "4b", 0.3434, 0.2443, 0.1706], ["Sr", "2a", 0.6007, 0, 0.6715], ["Au", "2a", 0.5513, 0, 0.3432], ["Au", "4b", 0.2961, 0.2523, 0.8367]], "relaxed_in": "r²SCAN+rVV10", "starting_structure": "a calculated one from the Alexandria database"}, "ground_state": {"method": "r²SCAN+rVV10", "program": "dft", "energy_above_hull_meV_per_atom": 19, "magnetic_order": "ferromagnetic", "kind_of_order_is_decided_in_this_method": false}, "notes_on_the_results": {"notes": ["With 2% less and more volume (steps of 0.02 in ln V), and the shape and atoms relaxed, in the same magnetic order, the pressure changes by +0.26 and −0.24 GPa, which is a bulk modulus of 12.5 GPa. Each 1% of volume changes a by 0.36%, b by 0.34% and c by 0.34%, and the angles too.", "The integral of the spin density's size, which is 0.22 μB per atom, changes by +2.94% when squeezed and by −2.98% when stretched, so d ln m/d ln V is −1.48. The net moment changes by +0.039 and −0.035 μB per formula unit.", "The remaining notes are on the crystal's structure and ground state.", "The magnetic order is undecided, since no order with opposed spins was tried. DFT often gives a metal weak moments that the real one lacks, so this one's may not be real."]}, "run_times": {"this_property": ["r²SCAN+rVV10 relaxation in a fixed cell, 7 runs (11 atoms, 180 k-points, spin-polarised): from 2.8 min (1 step) to 13 min (3 steps) on 16 vCPUs, summing to 51 min."]}}